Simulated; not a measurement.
{"formula": "SrRhPdGe2", "space_group": "I-4m2", "property": "plasma frequency and Fermi velocity", "method": {"name": "r²SCAN", "program": "The DFT code and BoltzTraP2 26.3.1", "known_error": "In our tests on 28 metals, its plasma frequencies missed the measured ones by 13% in the median and were mostly too high, most of all in the magnets Fe and FeSn, at 1.7 and 2.6 times the measured."}, "notes": ["BoltzTraP2 interpolated the bands from 444 irreducible k-points. The sums over the Fermi surface are at 300 K, without spin–orbit coupling. The plasma frequency is Drude's, unscreened. All electrons are taken to have one mean free path λ, which isn't calculated. Correlations that make electrons heavier are left out."], "values": {"plasma_frequency_eV": 4.42, "rms_fermi_velocity_1e5_m_per_s": 4.96, "resistivity_times_mean_free_path_1e-16_ohm_m2": 13.4, "lowest_plasma_frequency_eV": 4.12, "highest_plasma_frequency_eV": 4.55, "resistivity_times_mean_free_path_along_best_axis_1e-16_ohm_m2": 11.5, "resistivity_times_mean_free_path_along_worst_axis_1e-16_ohm_m2": 20.1}, "structure": {"cell": {"a": 4.284, "c": 10.584}, "sites": [["Sr", "2a", 0, 0, 0], ["Rh", "2c", 0, 0.5, 0.25], ["Pd", "2d", 0, 0.5, 0.75], ["Ge", "4e", 0, 0, 0.3697]], "relaxed_in": "r²SCAN", "starting_structure": "a calculated one from the Open Quantum Materials Database"}, "ground_state": {"method": "r²SCAN", "program": "dft", "energy_above_hull_meV_per_atom": 43, "magnetic_order": "none"}, "notes_on_the_results": {"notes": ["The plasma frequency is 4.55 eV in the ab plane and 4.12 along c, with a root mean square of 4.42. On their own k-mesh, these sums have 0.59 states per eV and atom at the Fermi level.", "The resistivity times λ is 11.5 × 10⁻¹⁶ Ω m² in the ab plane and 20.1 along c, with a harmonic mean of 13.4."]}, "run_times": {"this_property": ["r²SCAN single point with band energies, 5 runs (5 atoms, 512 k-points): from 13 s (bands at 89 k-points) to 67 s (bands at 320 k-points) on 4 vCPUs, summing to 2.7 min.", "BoltzTraP2, band interpolation and Boltzmann transport, 3 runs (5 atoms, 4 bands): from 6 s (89 irreducible k-points) to 8 s (444 irreducible k-points) on 4 vCPUs (AMD EPYC), summing to 20 s.", "Together these used 12 vCPU-minutes."]}}